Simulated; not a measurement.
{"formula": "Hf2ZrIrCu2Al3", "space_group": "Amm2", "property": "plasma frequency and Fermi velocity", "method": {"name": "r²SCAN", "program": "The DFT code and BoltzTraP2 26.3.1", "known_error": "In our tests on 28 metals, its plasma frequencies missed the measured ones by 13% in the median and were mostly too high, most of all in the magnets Fe and FeSn, at 1.7 and 2.6 times the measured."}, "notes": ["BoltzTraP2 interpolated the bands from 591 irreducible k-points. The sums over the Fermi surface are at 300 K, without spin–orbit coupling. The plasma frequency is Drude's, unscreened. All electrons are taken to have one mean free path λ, which isn't calculated. Correlations that make electrons heavier are left out."], "structure": {"cell": {"a": 4.069, "b": 11.307, "c": 6.488}, "sites": [["Hf", "4d", 0, 0.2095, 0], ["Zr", "2a", 0, 0, 0.3697], ["Ir", "2a", 0, 0, 0.7945], ["Cu", "4e", 0.5, 0.1685, 0.2897], ["Al", "2b", 0.5, 0, 0.0378], ["Al", "4e", 0.5, 0.123, 0.6666]], "relaxed_in": "r²SCAN", "starting_structure": "a calculated one from the Open Quantum Materials Database"}, "values": {"plasma_frequency_eV": 3.09, "rms_fermi_velocity_1e5_m_per_s": 3.04, "resistivity_times_mean_free_path_1e-16_ohm_m2": 17.1, "lowest_plasma_frequency_eV": 2.6, "highest_plasma_frequency_eV": 3.85, "resistivity_times_mean_free_path_along_best_axis_1e-16_ohm_m2": 12.4, "resistivity_times_mean_free_path_along_worst_axis_1e-16_ohm_m2": 21.4}, "ground_state": {"method": "r²SCAN", "program": "dft", "energy_above_hull_meV_per_atom": 2, "magnetic_order": "none"}, "notes_on_the_results": {"notes": ["The plasma frequency is 3.85 eV along a, 2.65 along b and 2.60 along c, with a root mean square of 3.09. On their own k-mesh, these sums have 0.66 states per eV and atom at the Fermi level.", "The resistivity times λ is 12.4 × 10⁻¹⁶ Ω m² along a, 20.8 along b and 21.4 along c, with a harmonic mean of 17.1."]}, "run_times": {"this_property": ["r²SCAN single point with band energies (9 atoms, 300 k-points, bands at 92 k-points): 24 s on 4 vCPUs (AMD EPYC).", "r²SCAN single point with band energies, 4 runs (9 atoms, 300 k-points): from 15 s (bands at 225 k-points) to 29 s (bands at 591 k-points) on 16 vCPUs (AMD EPYC), summing to 91 s.", "BoltzTraP2, band interpolation and Boltzmann transport, 3 runs (9 atoms, 6 bands): from 4 s (92 irreducible k-points) to 4 s (591 irreducible k-points) on 4 vCPUs (AMD EPYC), summing to 12 s.", "Together these used 27 vCPU-minutes."]}}